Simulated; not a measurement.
{"formula": "Sn(SCN)F", "space_group": "Pnma", "property": "surface energy and band edges", "of": {"face": "(0 1 1)", "termination": "S, with C at 0.38 Å beneath it as cut"}, "method": {"name": "r²SCAN+rVV10 on a slab, with HSE06 for the band edges that are marked so", "program": "dft", "known_error": "In our tests on ten faces, ionisation energies were on average 0.4 eV off in HSE06 and 0.8 in r²SCAN, and up to 1.1 and 1.7 too low (MgO), and seven faces' affinities 0.3 and 0.4 eV off on average, and up to 0.9 and 1.2; the surface energy is untested."}, "notes": ["Layers, chains or molecules can stay where the learned potential left them, with forces under the limit, so the outer atoms' moves are unsure.", "The cut breaks 4.2 Sn–F (2.36 Å) bonds per nm², for the two new faces together.", "The slab is bare and stoichiometric. A learned potential (PET-OMat) chose its cut and starting positions, from which r²SCAN+rVV10 relaxed it, with its middle held. A reconstruction may have been missed.", "The values leave out spin–orbit coupling.", "The remaining notes are on the crystal's structure and ground state.", "The gap in r²SCAN+rVV10 is typically 20 to 30% too narrow, by our tests."], "values": {"surface_energy_J_per_m2": 0.23, "ionisation_energy_eV": 5.99, "electron_affinity_eV": 3.03, "ionisation_energy_hse06_eV": 6.31, "electron_affinity_hse06_eV": 2.75, "gap_at_face_eV": 2.96, "tensile_surface_stress_averaged_over_directions_N_per_m": 0.2, "outer_atoms_move_out_from_slab_middle_A": {"S": 0.0}}, "structure": {"cell": {"a": 7.601, "b": 4.292, "c": 11.903}, "sites": [["Sn", "4c", 0.1329, 0.25, 0.1013], ["C", "4c", 0.4314, 0.25, 0.8929], ["N", "4c", 0.3145, 0.25, 0.9575], ["S", "4c", 0.0862, 0.25, 0.7002], ["F", "4c", 0.4215, 0.25, 0.5272]], "relaxed_in": "r²SCAN+rVV10", "starting_structure": "a calculated one from the Materials Project", "slab": {"atoms": 100, "thickness_A": 20.2, "surface_cell": {"a": 7.6, "b": 12.65, "gamma": 90.0}}}, "ground_state": {"method": "r²SCAN+rVV10", "program": "dft", "energy_above_hull_meV_per_atom": 247, "magnetic_order": "none"}, "notes_on_the_results": {"notes": ["Another cut of this face gives 0.21 J/m²."]}, "run_times": {"this_property": ["The learned potential PET-OMat, first guess at the structure, which DFT may not use (20 atoms): 9 s on 4 vCPUs (Intel Xeon).", "The learned potential PET-OMat, screening and relaxations of candidate slabs, 3 runs (at most 128 atoms): from 2.0 min (1 face) to 9.6 min (13 faces) on 16 vCPUs (AMD EPYC), summing to 14 min.", "r²SCAN+rVV10 relaxation in a fixed cell (20 atoms, 12 k-points, cell with vacuum, 7 steps): 49 s on 4 vCPUs (Intel Xeon 6975P-C).", "r²SCAN+rVV10 relaxation in a fixed cell, 9 runs (cell with vacuum): from 17 s (40 atoms, 12 k-points, 7 steps) to 2.1 min (100 atoms, 6 k-points, 8 steps) on 16 vCPUs, summing to 11 min.", "r²SCAN+rVV10 single point, 5 runs (20 atoms): from 12 s (45 k-points) to 21 s (15 k-points, cell with vacuum) on 4 vCPUs (Intel Xeon), summing to 87 s.", "r²SCAN+rVV10 single point, 13 runs (cell with vacuum): from 9 s (60 atoms, 2 k-points) to 49 s (100 atoms, 6 k-points) on 16 vCPUs, summing to 5.3 min.", "r²SCAN+rVV10 single point with band energies, 5 runs (cell with vacuum): from 40 s to 1.8 min (both of those: 100 atoms, 6 k-points, bands at 14 k-points) on 16 vCPUs, summing to 5.8 min.", "r²SCAN+rVV10 single point with band energies, 2 runs (20 atoms, 30 k-points, bands at 1 k-point): 13 to 14 s each on 4 vCPUs (Intel Xeon).", "HSE06 single point with band energies (20 atoms, 30 k-points, bands at 3 k-points): 31 s on 16 vCPUs (Intel Xeon).", "HSE06 single point, 5 runs (cell with vacuum): from 9 s (20 atoms, 6 k-points) to 94 s (60 atoms, 2 k-points) on 16 vCPUs, summing to 3.9 min.", "Together these used 11 vCPU-hours.", "These runs were for 5 cuts of its faces together."]}}